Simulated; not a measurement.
{"formula": "EuCuO2", "space_group": "R-3m", "property": "shifts of the vibrations at Γ with pressure", "method": {"name": "harmonic modes at Γ, from force constants by displacements in r²SCAN, in cells with 2% less and more volume, with the shape and atoms relaxed, in the same magnetic order", "program": "The DFT code, with our own scripts for the modes and their slopes", "known_error": "In our only test on a metal, Sb, the slope was nearly twice the measured one, while in 14 insulators without moments, half of 62 measured slopes, all under 10 cm⁻¹ per GPa, were met within 0.4."}, "notes": ["A Grüneisen parameter is −d ln ν/d ln V, and a slope is that times the frequency over the bulk modulus, both at zero pressure and 0 K.", "In our tests, two codes' Grüneisen parameters differed by up to 0.15 for lines above 170 cm⁻¹, and mostly by up to 0.4 for those from 90 to 150, and none under 90 was compared. For a line near 90 cm⁻¹ that pressure softens fast, they were −5.9 and −4.4.", "In our tests on 20 non-magnetic metals in r²SCAN, 1.5 times the k-points along each axis changed the highest line's Grüneisen parameter by 3% or less in 18, and by 10 and 14% in the other two.", "The k-points can move a metal's low modes far: in our tests a denser mesh raised one by half in one metal, and made a large imaginary one real in another.", "The remaining notes are on the crystal's structure and ground state.", "r²SCAN can make the volume of a compound of divalent Eu 5% too small. It also binds trivalent Eu too weakly, by about 0.6 eV for each Eu atom beyond its usual error, in our test against measurement.", "r²SCAN can choose the wrong magnetic order in a metal."], "caution": "Some of these results are doubtful; see the notes after them.", "structure": {"cell": {"a": 3.667, "c": 16.865}, "sites": [["Eu", "3a", 0, 0, 0], ["Cu", "3b", 0, 0, 0.5], ["O", "6c", 0, 0, 0.394]], "relaxed_in": "r²SCAN", "starting_structure": "a measured one from the Crystallography Open Database"}, "values": {"highest_mode_slope_cm-1_per_GPa": 6.5, "highest_mode_gruneisen_parameter": 1.06, "least_gruneisen_parameter_of_modes_from_50_cm-1": 0.0, "modes": [{"frequency_cm-1": 117, "symmetry": "Eu", "allowed_in": "infrared", "gruneisen_parameter": 0.0, "slope_cm-1_per_GPa": 0.0, "kinetic_energy_and_motion": "Cu 71%, Eu 29%"}, {"frequency_cm-1": 211, "symmetry": "A2u", "allowed_in": "infrared", "gruneisen_parameter": 1.05, "slope_cm-1_per_GPa": 2.1, "kinetic_energy_and_motion": "Cu 46%, Eu 38%, O 16%; shifts CuO₂ groups"}, {"frequency_cm-1": 300, "symmetry": "Eg", "allowed_in": "Raman", "gruneisen_parameter": 1.59, "slope_cm-1_per_GPa": 4.6, "kinetic_energy_and_motion": "O 100%; turns CuO₂ groups"}, {"frequency_cm-1": 313, "symmetry": "Eu", "allowed_in": "infrared", "gruneisen_parameter": 1.64, "slope_cm-1_per_GPa": 5.0, "kinetic_energy_and_motion": "O 87%; bends CuO₂ groups"}, {"frequency_cm-1": 639, "symmetry": "A1g", "allowed_in": "Raman", "gruneisen_parameter": 1.11, "slope_cm-1_per_GPa": 6.8, "kinetic_energy_and_motion": "O 100%; stretches Cu–O symmetrically"}, {"frequency_cm-1": 640, "symmetry": "A2u", "allowed_in": "infrared", "gruneisen_parameter": 1.06, "slope_cm-1_per_GPa": 6.5, "kinetic_energy_and_motion": "O 71%, Cu 29%; stretches Cu–O antisymmetrically"}], "bulk_modulus_GPa": 104, "percent_change_of_axes_for_1_percent_of_volume": {"a": 0.42, "c": 0.16}}, "ground_state": {"method": "r²SCAN", "program": "dft", "energy_above_hull_meV_per_atom": 0, "magnetic_order": "ferromagnetic", "kind_of_order_is_decided_in_this_method": false}, "notes_on_the_results": {"notes": ["If it's really a metal, free electrons largely hide the infrared lines.", "A separate calculation of its harmonic spectrum, by frozen waves, found no imaginary mode at its own wavevectors.", "The remaining notes are on the crystal's structure and ground state.", "Its Eu has a moment of about 6 μB, which marks it as trivalent, or nearly so. The real trivalent ion has no moment in its ground state, since its orbital moment, which is left out here, cancels its spin. r²SCAN also puts its one empty majority-spin 4f level at or just above the Fermi level, which closes any real gap or makes it far too narrow.", "The magnetic order is undecided, since the lowest states are too close to rank with confidence.", "r²SCAN puts europium's filled 4f states too high, which often closes a gap, and then makes its magnetic order unreliable. In that functional the crystal's electrons nearly fill whole bands, so the real one may well be a semiconductor."]}, "run_times": {"this_property": ["r²SCAN relaxation in a fixed cell, 5 runs (4 atoms, 4,000 k-points, spin-polarised): from 15 s (1 step) to 30 s (3 steps) on 16 vCPUs (AMD EPYC), summing to 1.8 min.", "r²SCAN finite-difference Γ-point phonons with their ground state, 3 runs (4 atoms, 4,000 k-points, spin-polarised): 6.8 to 8.1 min each on 16 vCPUs (Intel Xeon), summing to 22 min.", "Together these used 6.4 vCPU-hours."]}}